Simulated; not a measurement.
{"step": "BH2F* → BHF* + H*", "face": "Ru(0001)", "about": "Part of a network of reactions for the thermal atomic layer deposition of Ru on itself. The slab was cut from the crystal at rev-vdW-DF2's lattice (a = 2.711, c = 4.276 Å), and is 6.4 Å thick, with its lowest 50% of atoms held. In rev-vdW-DF2's tests of this slab with Cl, CO and an adatom, a finer k-mesh than the energies' moved an energy of adsorption by up to 0.01 eV (0.5%), a wider cell (where the site was the same) by 0.01 eV (0.6%), and more held layers by 0.07 eV (3.3%), where the percentages are of those energies' mean size.", "method": "Plane-wave PAW DFT in our DFT code. rev-vdW-DF2 made the structures and vibrations, from starts that learned potentials proposed, and r²SCAN+rVV10, optB88-vdW and RPBE are single points on those structures. optB88-vdW is close kin to rev-vdW-DF2, so their agreement shows little, and RPBE has no dispersion, so it binds large fragments too weakly. A star marks what is adsorbed. Each fragment is alone in its cell on a clean face, where a film that grows is crowded and rough. Energies are electronic, with no zero-point energy unless they say so. The slab is Ru64, with its lowest 32 atoms held, in a cell of 1.02 nm² by 22.5 Å, with a dipole correction. Its k-mesh is 2×2 shifted for structures and 3×3 shifted for energies, which are extrapolated from a Gaussian smearing of 0.2 eV. Each energy had a search for lower electronic states. rev-vdW-DF2's also tested for a magnet, and the other methods have spin only where it found one. Wavenumbers are with the slab held still, so by the reduced mass the stretch of a bond to one of its atoms is too low, by up to about half where that atom is much the lighter. Reactants and products are each at their lowest found, and apart, from runs that aren't among those timed here. Free molecules and solids were relaxed in rev-vdW-DF2 too, in cells and meshes of their own, and each method has one cutoff for them and the slab. Atoms count as bonded within 1.22 times the sum of their covalent radii plus 0.1 Å, and hollows of different stacking aren't told apart.", "search": "The learned potential PET-MAD began 18 scans and 40 guesses with the bonds half made, and refined the lowest, which it also tried at 24 other places. Another learned potential climbed from 32 copies of the lowest tops. DFT tried 3 of the lowest paths, and a lower one may exist. Moves between sites and conformers are taken to be faster than the step. One calculator jumped between all these structures, which is the likely cause of any warning on its trajectory's energy.", "known_errors": ["Against 15 barriers of small molecules on Ru, Rh, Ir and NiAl, derived from measurements (three are those of functionals that match molecular beams, one of them RPBE), the mean absolute error was 0.41 eV (46% of the mean size) in rev-vdW-DF2, 0.50 (55%) in r²SCAN+rVV10, 0.35 (39%) in optB88-vdW and 0.16 (18%) in RPBE. On average rev-vdW-DF2 put the 7 from the gas 0.56 eV (77%) too low, the 5 splittings on the surface 0.29 eV (31%) too low and the 3 recombinations 0.28 eV (22%) too high. In rev-vdW-DF2, 29 differences between them of over 0.2 eV (0.87 on average) were 58% off, and 86% had the right sign. So rev-vdW-DF2 missed our pass mark (0.2 eV and 25%, with differences under 50% off and 85% right in sign). RPBE met it. Trends between faces are barely tested. No measured case had a halogen, a precursor or a large ligand, or was on Mo or a silicide.", "A random 162 steps were searched again on PET-MAD alone, about three times as hard and from another seed. In rev-vdW-DF2 its top was over 0.1 eV lower (about 14% of a typical barrier) in 24, and that much higher in 11. Only 10 of the lower ones were converged saddles that lead to the products, and those were at most 0.5 eV lower.", "As a test of the program alone, VASP made r²SCAN+rVV10 single points on the same structures for 1099 steps of smaller fragments without spin. Its barriers differed from our DFT code's by a mean 0.004 eV (0.6% of their mean size), and by at most 0.03."], "outcome": "The top is a saddle that was converged on DFT's forces, with a negative curvature along its mode. DFT relaxations from its two sides gave the structures before and after it. Those could stop at 0.05 eV/Å, so either may be a shelf and no true minimum.", "top_above_the_reactants_eV": {"rev-vdW-DF2": 0.09, "r²SCAN+rVV10": 0.1, "optB88-vdW": 0.09, "RPBE": 0.08, "range": "0.02 eV, of values near zero (0.01 eV without RPBE)"}, "top_above_the_free_molecule_eV": {"rev-vdW-DF2": -2.12, "r²SCAN+rVV10": -2.46, "optB88-vdW": -1.91, "RPBE": -1.54, "range": "0.92 eV, 46% of their mean size (0.55 eV without RPBE)", "signs": "agree"}, "rates": {"about": "By transition-state theory, at kT/h over the highest in free energy of the top and the two sides, with no tunnelling, diffusion or count of equivalent paths. Where two fragments meet, a constant is per site, and is to be multiplied by both coverages. The adsorbate's atoms vibrate harmonically on a rigid slab, with imaginary modes and those under 50 cm⁻¹ raised to that, which understates the entropy of what is loosely bound.", "°C": [200, 300, 400], "forward": {"rev-vdW-DF2_zero_point_change_to_the_top_eV": -0.04, "rev-vdW-DF2_prefactor_over_the_top_at_300_°C_per_s": "8.1e+12", "log10_rate_constant_per_s": {"rev-vdW-DF2": [12.4, 12.5, 12.6], "r²SCAN+rVV10": [12.3, 12.4, 12.5], "optB88-vdW": [12.3, 12.5, 12.6], "RPBE": [12.4, 12.6, 12.7], "range": [0.1, 0.2, 0.2], "range_without_RPBE": [0.1, 0.1, 0.1]}}, "from_the_gas": {"about": "Of an ideal gas that is trapped at every collision, and then either leaves or takes this step, on 15 sites a nm².", "collisions_per_site_and_s_at_10_Pa": [14000.0, 13000.0, 12000.0], "log10_chance_per_collision": {"rev-vdW-DF2": [0.0, 0.0, 0.0], "r²SCAN+rVV10": [0.0, 0.0, 0.0], "optB88-vdW": [0.0, 0.0, 0.0], "RPBE": [0.0, 0.0, 0.0], "range": [0.0, 0.0, 0.0], "range_without_RPBE": [0.0, 0.0, 0.0]}}}, "in_rev-vdW-DF2": {"apart": {"BH2F*": "B to 3 Ru; H to 1 Ru (×2)", "H*": "H to 3 Ru"}, "along_the_path": {"before": {"eV_against_the_top_on_the_structures_mesh": -0.01, "parting_B1–H2_Å": 1.5, "bonded": "B to 3 Ru; H to 1 Ru (×2)"}, "top": {"eV_against_the_top_on_the_structures_mesh": 0.0, "parting_B1–H2_Å": 1.77, "bonded": "B to 3 Ru; H to 1 Ru (×2)"}, "after": {"eV_against_the_top_on_the_structures_mesh": -0.24, "parting_B1–H2_Å": 3.14, "bonded": "B to 3 Ru; H to 3 Ru; H to 1 Ru"}}, "at_the_top": {"bonds_to_the_slab_Å": {"B1–Ru(s)": [2.14, 2.15, 2.4], "H2–Ru(s)": [1.65], "H3–Ru(s)": [1.66]}, "own_bonds_Å": {"B1–F4": 1.33}, "bader_charge_e": -0.22, "bader_charges_e": {"B1": 0.97, "H2": -0.15, "H3": -0.2, "F4": -0.84}, "work_function_eV": {"clean": 5.3, "with_it": 5.41}, "d_band_centre_of_the_bonded_atoms_when_clean_eV": -1.46, "largest_move_of_a_slab_atom_Å": 0.09, "wavenumbers_cm-1": "253i 92 130 267 311 340 411 448 650 1221 1866 1890", "structure_Å": "B1 0.00 0.00 1.63; H2 1.47 0.99 1.68; H3 -1.32 0.86 1.72; F4 0.05 -0.41 2.90; Ru(s) 0.01 -1.77 0.02; Ru(s) -1.35 0.60 0.07; Ru(s) 1.36 0.60 0.09"}}, "notes": ["BHF* has no energy, as it relaxed to BF* + H*.", "No barrier was sought between the gas and its adsorbed state."], "run_times": ["a search for a fragment's poses with the learned potential PET-MAD (68 atoms): 184 s on 16 vCPUs (Intel Xeon).", "a search for a step's saddles with the learned potential PET-MAD (68 atoms): 577 s on 16 vCPUs (AMD EPYC).", "rev-vdW-DF2 search for a saddle and its ends in our DFT code, with the learned potential PET-MAD choosing the steps, 2 runs (68 atoms): 559 to 1,023 s each on 16 vCPUs (Intel Xeon).", "rev-vdW-DF2 relaxation of a slab in our DFT code (64 atoms): 29 s on 16 vCPUs (AMD EPYC).", "rev-vdW-DF2 single point on a slab in our DFT code, with a search for lower electronic states, 3 runs (64 to 68 atoms): 16 to 310 s each on 16 vCPUs (AMD EPYC).", "r²SCAN+rVV10 single point on a slab in our DFT code, with a search for lower electronic states, 2 runs (64 to 68 atoms): 130 to 149 s each on 16 vCPUs (AMD EPYC).", "optB88-vdW single point on a slab in our DFT code, with a search for lower electronic states, 2 runs (64 to 68 atoms): 32 to 61 s each on 16 vCPUs (AMD EPYC, Intel Xeon).", "RPBE single point on a slab in our DFT code, with a search for lower electronic states, 2 runs (64 to 68 atoms): 24 to 94 s each on 16 vCPUs (AMD EPYC).", "searches for saddles and their ends with a learned potential, and not DFT (68 atoms): 20 s on one shared H100.", "rev-vdW-DF2 force constants of an adsorbate by finite differences in our DFT code (68 atoms): 291 s on 16 vCPUs (AMD EPYC)."]}